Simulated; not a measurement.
{"material": "amorphous SiO₂/largely crystalline HfO₂ with an oxide layer of 50% Mo and 50% Yb", "family": "dipole layers between amorphous silica and largely crystalline hafnia", "design": {"dopant": "Yb", "codopant": "Mo", "share": 50}, "added_cations_1e14_per_cm2": {"Mo": 3.63, "Yb": 3.63}, "method": "Learned potentials made this structure. NEP89 quenched the two films, and PET-MAD relaxed them, and then, with every mass set to 25 u, melted the middle of the stack at 5000 K, held it at 3200 K for 4.5 ps, cooled it to 1400 K in 9 ps and then to 100 K, and relaxed it. r²SCAN in VASP at 420 eV (PAW, Γ point, dipole correction) then relaxed it for up to 12 steps, towards 0.12 eV/Å. Atoms tagged 0 stayed where the potentials put them, and those tagged 2 moved as one body. A threshold shift is the vacuum step of a blank, which is the same stack with a layer of HfO₂, less this stack's. The learned potential is poor for open 4f shells, so it melted Lu in place of Yb, and only the DFT relaxation tells the two apart. There Yb is trivalent, with its 4f electrons held in the core, so their levels are left out of the gap. Our DFT code has no PAW file of Eu, Gd or Yb with 4f in the core, so VASP calculated these cells. The undoped ones are our DFT code's.", "check_against_measurements": "This method missed its check: for six elements, differences between mean shifts were 0.32 V off, where 0.25 was allowed and predicting no change gives 0.44. That supports a large change's direction, and not its size. The other quantities are unchecked. No measured shift was compared for Mo. No measured shift was compared for Yb.", "limits": "There is no silicon channel, gate metal or fixed charge, and the layer was put at the interface by hand. The potentials have no explicit long-range electrostatics. PET-MAD's energies favour large dipoles more than r²SCAN's do, so it probably exaggerates differences between layers. The slab's free faces can set its gap. The melt's height is fixed by an assumed volume for each oxide, which the added thickness mostly repeats.", "note": "This is one small glass. Its step scatters from glass to glass by 0.6 to 1.2 V, depending on the layer, so only the mean of many is a prediction. A state's shares are of its weight inside VASP's PAW spheres, and another division would give other shares.", "zero_of_the_shifts": "The blank only adds HfO₂ to HfO₂, which should shift nothing, yet its vacuum step lies 0.26 ± 0.05 V from that of the stack with no layer, for an unknown cause. So the zero of these shifts is unsure by about that much, and those from the blank were mostly more negative than the measured ones. This layer's mean shift is negative from the blank and positive from the stack with no layer, so the calculation doesn't show which way it moves a threshold.", "threshold_shift_of_all_cells_V": {"mean": -0.118, "standard_error": 0.078, "cells": 128, "mean_from_the_stack_with_no_layer": 0.147}, "r2SCAN": {"vacuum_step_hafnia_less_silica_eV": -0.909, "slab_gap_eV": 1.78, "highest_filled_state_shares": {"Si": 0.0, "O": 0.94, "Hf": 0.05, "Mo": 0.0, "Yb": 0.0}, "lowest_empty_state_shares": {"Si": 0.01, "O": 0.22, "Hf": 0.03, "Mo": 0.75, "Yb": 0.0}, "threshold_shift_V": -0.869, "largest_force_left_eV_per_angstrom": 0.438, "dopants": {"Mo": {"effective_coordination_number": 4.15, "oxygen_bond_angstrom": 1.793, "share_of_its_oxygens_on_Si": 0.12, "share_of_its_oxygens_on_Hf": 0.25}, "Yb": {"effective_coordination_number": 5.01, "oxygen_bond_angstrom": 2.189, "share_of_its_oxygens_on_Si": 0.21, "share_of_its_oxygens_on_Hf": 0.42}}, "Si_O_Si_bridges": 44, "oxygens_on_one_Si": 8, "O_O_bonds": 0}, "structure_from_the_learned_potentials": {"cell_angstrom": [10.5, 10.5, 30.0], "elements": "Si O O Si O O O O O O O O O O Si O O O O Si O Si O Si O O O Si O O Si O Si Si O O O O O Si O O Si Si Si Si Si O O O O O O Si Si O O O Si Si Si Si O O O O O O Si Si O O O O O Hf O O Hf Hf O O O Hf Hf O Hf O Hf O O Hf O O O O O O O O O O Hf Hf O Hf O Hf Hf Hf O O Hf O O O O O O O O Hf O O O O O O Hf O O Hf O Hf Hf O Hf O Hf Hf Hf O O O Mo Mo O Yb O O O O O O O Yb O O O Mo O O O O Yb O O Yb Mo O", "tags": "01100000110010110111111101010010011001101110101111100110110000110000011012222112121222122211122222122121112111112111221112112121122211112221212211111111111111111111111111", "positions_angstrom": [[5.218, 5.362, 7.983], [0.842, 6.216, 11.885], [8.337, 3.717, 9.243], [4.324, 3.213, 6.094], [1.137, 1.319, 5.91], [6.629, 0.207, 6.113], [0.399, 10.289, 8.064], [4.559, 6.758, 7.424], [2.788, 4.196, 10.177], [6.896, 2.532, 13.485], [2.836, 3.386, 5.452], [2.194, 7.564, 6.64], [0.745, 8.092, 9.975], [7.838, 1.337, 8.23], [1.706, 3.333, 9.309], [9.376, 6.138, 10.025], [4.456, 1.588, 6.223], [9.031, 9.325, 9.765], [6.035, 6.85, 11.724], [10.011, 1.39, 11.68], [5.522, 5.371, 9.58], [4.338, 9.84, 9.453], [1.084, 1.088, 12.072], [7.55, 2.921, 12.08], [0.028, 6.51, 5.492], [9.696, 1.575, 10.085], [10.154, 7.907, 7.645], [10.372, 7.065, 10.923], [5.563, 3.87, 5.218], [4.366, 4.037, 7.517], [2.465, 1.242, 11.174], [4.326, 9.26, 6.272], [7.028, 4.199, 5.92], [9.491, 4.829, 9.082], [9.446, 7.924, 11.919], [3.38, 8.829, 8.636], [7.637, 2.713, 6.128], [5.314, 8.902, 10.296], [6.847, 10.109, 14.744], [1.472, 2.885, 6.189], [4.564, 4.728, 11.986], [7.198, 9.19, 11.888], [5.763, 8.456, 11.79], [0.607, 7.782, 6.322], [3.213, 3.918, 11.738], [0.201, 0.11, 6.443], [8.702, 9.26, 11.395], [7.125, 4.446, 11.645], [0.612, 3.372, 17.189], [9.212, 2.687, 12.329], [4.825, 8.886, 13.01], [1.792, 2.91, 7.78], [9.182, 0.542, 6.132], [5.842, 5.353, 11.191], [8.26, 2.124, 9.544], [9.522, 5.233, 7.541], [3.411, 0.069, 10.593], [1.809, 1.85, 9.863], [10.381, 8.952, 8.877], [7.81, 1.194, 6.628], [5.103, 0.162, 6.664], [3.623, 8.076, 7.211], [0.357, 4.141, 9.556], [7.199, 1.975, 10.78], [5.194, 0.178, 8.272], [0.514, 9.245, 5.608], [6.644, 5.122, 7.215], [0.252, 3.848, 5.716], [9.777, 5.136, 5.954], [4.968, 1.92, 17.129], [8.828, 1.275, 16.032], [8.309, 4.967, 5.232], [7.242, 4.635, 21.071], [5.477, 8.464, 22.957], [5.478, 5.745, 22.773], [1.981, 7.0, 24.354], [1.98, 5.746, 22.773], [9.148, 4.793, 19.198], [8.926, 6.128, 20.67], [5.475, 1.744, 24.346], [7.335, 9.819, 20.902], [3.726, 0.451, 24.711], [1.845, 2.069, 19.1], [7.226, 9.582, 23.243], [0.228, 4.337, 23.26], [1.975, 3.219, 22.964], [3.704, 8.52, 19.577], [7.224, 2.892, 24.78], [8.974, 1.744, 24.348], [8.977, 3.223, 22.967], [6.413, 5.017, 15.075], [3.667, 3.215, 19.53], [9.197, 2.228, 18.843], [7.226, 8.146, 24.776], [1.971, 0.496, 22.759], [8.981, 5.751, 22.779], [8.974, 0.497, 22.76], [1.979, 8.466, 22.956], [0.256, 7.116, 20.882], [0.225, 2.891, 24.782], [5.476, 0.494, 22.758], [5.05, 1.779, 18.781], [3.727, 4.334, 23.253], [1.925, 0.692, 20.659], [0.383, 4.606, 21.122], [5.452, 5.868, 20.646], [3.729, 8.148, 24.775], [1.998, 6.008, 20.694], [2.305, 4.412, 16.941], [0.216, 3.462, 19.461], [5.36, 9.756, 19.198], [3.608, 4.554, 21.123], [5.478, 6.998, 24.355], [3.687, 9.816, 21.144], [7.204, 1.811, 20.469], [5.338, 7.275, 19.026], [7.224, 0.45, 24.715], [3.73, 5.703, 24.728], [7.489, 9.444, 17.446], [0.242, 9.823, 21.087], [0.161, 1.919, 20.916], [3.728, 9.583, 23.239], [7.106, 7.108, 20.849], [1.874, 5.315, 15.234], [7.228, 5.703, 24.733], [3.753, 7.098, 21.024], [8.978, 8.469, 22.965], [2.087, 4.674, 18.984], [9.049, 0.779, 20.476], [5.478, 3.218, 22.961], [0.235, 5.704, 24.736], [1.974, 1.744, 24.347], [4.117, 5.57, 16.854], [5.507, 0.686, 20.592], [7.02, 8.478, 19.335], [0.937, 10.443, 15.777], [0.229, 9.585, 23.241], [0.222, 0.45, 24.716], [8.98, 7.001, 24.361], [0.339, 8.554, 19.381], [7.227, 4.337, 23.258], [2.077, 9.852, 19.126], [3.725, 2.892, 24.776], [0.232, 8.147, 24.775], [0.933, 5.588, 13.674], [5.809, 5.99, 16.434], [0.52, 8.066, 17.2], [4.77, 9.381, 15.02], [8.939, 7.719, 19.235], [2.085, 4.31, 12.864], [3.64, 2.968, 17.154], [5.772, 7.699, 15.944], [3.74, 1.814, 20.937], [2.068, 7.346, 19.131], [9.285, 0.045, 12.175], [0.156, 1.237, 17.382], [3.418, 2.311, 11.937], [2.806, 8.534, 15.656], [9.96, 4.83, 14.033], [8.119, 10.067, 15.908], [7.026, 5.628, 17.634], [9.808, 10.304, 18.789], [9.343, 8.994, 15.303], [5.304, 4.381, 19.272], [7.615, 3.199, 15.225], [6.368, 2.724, 16.826], [0.723, 7.406, 14.275], [7.315, 3.538, 19.125], [1.049, 8.664, 15.661], [4.683, 0.65, 16.23]]}, "structure_after_r2SCAN": {"cell_angstrom": [10.5, 10.5, 30.0], "elements": "Si O O Si O O O O O O O O O O Si O O O O Si O Si O Si O O O Si O O Si O Si Si O O O O O Si O O Si Si Si Si Si O O O O O O Si Si O O O Si Si Si Si O O O O O O Si Si O O O O O Hf O O Hf Hf O O O Hf Hf O Hf O Hf O O Hf O O O O O O O O O O Hf Hf O Hf O Hf Hf Hf O O Hf O O O O O O O O Hf O O O O O O Hf O O Hf O Hf Hf O Hf O Hf Hf Hf O O O Mo Mo O Yb O O O O O O O Yb O O O Mo O O O O Yb O O Yb Mo O", "tags": "01100000110010110111111101010010011001101110101111100110110000110000011012222112121222122211122222122121112111112111221112112121122211112221212211111111111111111111111111", "positions_angstrom": [[5.218, 5.362, 7.983], [0.87, 6.145, 11.866], [8.457, 3.674, 9.245], [4.324, 3.213, 6.094], [1.137, 1.319, 5.91], [6.629, 0.207, 6.113], [0.399, 10.289, 8.064], [4.559, 6.758, 7.424], [2.932, 4.203, 10.126], [7.156, 2.572, 13.528], [2.836, 3.386, 5.452], [2.194, 7.564, 6.64], [0.767, 8.089, 9.965], [7.838, 1.337, 8.23], [1.798, 3.354, 9.303], [9.413, 6.138, 10.022], [4.456, 1.588, 6.223], [9.07, 9.35, 9.775], [6.296, 6.848, 11.63], [10.169, 1.396, 11.665], [5.58, 5.352, 9.564], [4.389, 9.801, 9.446], [1.242, 1.12, 12.065], [7.712, 2.92, 12.078], [0.028, 6.51, 5.492], [9.818, 1.554, 10.07], [10.154, 7.907, 7.645], [10.424, 7.047, 10.932], [5.563, 3.87, 5.218], [4.366, 4.037, 7.517], [2.616, 1.252, 11.162], [4.326, 9.26, 6.272], [7.028, 4.199, 5.92], [9.57, 4.826, 9.086], [9.519, 7.928, 11.937], [3.38, 8.829, 8.636], [7.637, 2.713, 6.128], [5.372, 8.827, 10.238], [7.423, 9.983, 14.574], [1.472, 2.885, 6.189], [4.709, 4.776, 11.966], [7.286, 9.286, 11.801], [5.92, 8.432, 11.713], [0.607, 7.782, 6.322], [3.393, 3.926, 11.672], [0.201, 0.11, 6.443], [8.812, 9.285, 11.408], [7.258, 4.417, 11.591], [1.273, 3.285, 17.013], [9.394, 2.71, 12.319], [5.028, 8.795, 12.986], [1.792, 2.91, 7.78], [9.182, 0.542, 6.132], [5.998, 5.353, 11.15], [8.363, 2.084, 9.539], [9.522, 5.233, 7.541], [3.517, 0.04, 10.616], [1.95, 1.873, 9.862], [10.381, 8.952, 8.877], [7.81, 1.194, 6.628], [5.103, 0.162, 6.664], [3.623, 8.076, 7.211], [0.474, 4.202, 9.568], [7.353, 1.932, 10.818], [5.194, 0.178, 8.272], [0.514, 9.245, 5.608], [6.644, 5.122, 7.215], [0.252, 3.848, 5.716], [9.777, 5.136, 5.954], [5.605, 1.875, 16.929], [9.461, 1.237, 15.799], [8.309, 4.967, 5.232], [7.898, 4.554, 20.822], [6.134, 8.369, 22.702], [6.136, 5.65, 22.517], [2.638, 6.905, 24.099], [2.637, 5.651, 22.517], [9.834, 4.708, 18.994], [9.563, 6.047, 20.438], [6.132, 1.649, 24.091], [7.992, 9.722, 20.672], [4.383, 0.356, 24.455], [2.508, 1.984, 18.901], [7.884, 9.487, 22.988], [0.885, 4.242, 23.005], [2.632, 3.124, 22.709], [4.342, 8.422, 19.342], [7.881, 2.797, 24.525], [9.631, 1.65, 24.093], [9.634, 3.128, 22.712], [6.901, 5.018, 14.972], [4.304, 3.12, 19.328], [9.846, 2.14, 18.626], [7.884, 8.051, 24.521], [2.628, 0.401, 22.504], [9.638, 5.656, 22.524], [9.631, 0.402, 22.504], [2.636, 8.372, 22.701], [0.897, 7.014, 20.649], [0.882, 2.796, 24.526], [6.133, 0.399, 22.503], [5.644, 1.671, 18.57], [4.384, 4.239, 22.998], [2.578, 0.595, 20.424], [1.064, 4.508, 20.894], [6.102, 5.763, 20.403], [4.386, 8.053, 24.52], [2.642, 5.919, 20.467], [2.937, 4.362, 16.762], [0.869, 3.372, 19.271], [6.003, 9.638, 19.005], [4.252, 4.466, 20.89], [6.135, 6.903, 24.1], [4.322, 9.717, 20.902], [7.834, 1.702, 20.217], [5.995, 7.152, 18.745], [7.881, 0.355, 24.46], [4.388, 5.608, 24.472], [8.113, 9.488, 17.31], [0.9, 9.733, 20.858], [0.812, 1.821, 20.68], [4.385, 9.488, 22.984], [7.729, 7.011, 20.605], [2.241, 5.3, 15.145], [7.885, 5.608, 24.478], [4.417, 6.994, 20.762], [9.635, 8.374, 22.71], [2.734, 4.587, 18.773], [9.675, 0.686, 20.244], [6.135, 3.124, 22.706], [0.892, 5.609, 24.481], [2.631, 1.649, 24.092], [4.66, 5.574, 16.697], [6.147, 0.598, 20.359], [7.663, 8.387, 19.123], [1.627, 10.373, 15.637], [0.886, 9.49, 22.986], [0.88, 0.355, 24.461], [9.637, 6.906, 24.106], [0.974, 8.465, 19.182], [7.884, 4.242, 23.003], [2.722, 9.757, 18.904], [4.382, 2.797, 24.521], [0.889, 8.052, 24.52], [1.187, 5.566, 13.66], [6.396, 5.956, 16.387], [1.096, 7.96, 17.039], [5.36, 9.298, 14.955], [9.574, 7.64, 19.033], [2.242, 4.28, 12.778], [4.3, 2.94, 16.934], [6.449, 7.668, 15.888], [4.39, 1.72, 20.728], [2.701, 7.26, 18.918], [9.463, 0.044, 12.183], [0.767, 1.167, 17.197], [3.614, 2.322, 11.871], [3.428, 8.38, 15.611], [10.202, 4.862, 14.188], [8.715, 10.04, 15.735], [7.7, 5.451, 17.466], [10.463, 10.22, 18.58], [9.965, 8.967, 15.186], [5.947, 4.262, 19.062], [8.24, 3.281, 15.064], [7.04, 2.632, 16.666], [1.263, 7.424, 14.102], [7.99, 3.449, 18.894], [1.678, 8.594, 15.536], [5.268, 0.596, 16.059]]}, "run_times": ["melt and quench of 2 cells with the learned potential PET-MAD, 64 runs (170 atoms): 2,215 to 4,688 s each on 4 vCPUs (AMD EPYC, Intel Xeon).", "r²SCAN relaxation in VASP, 128 runs (170 atoms): 1,305 to 7,396 s each on 16 vCPUs (AMD EPYC, Intel Xeon).", "HSE06 single point in VASP, 4 runs (170 atoms): 1,923 to 3,424 s each on 16 vCPUs (AMD EPYC, Intel Xeon)."]}